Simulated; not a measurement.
{"formula": "Ba3GaN3", "space_group": "P6_3/m", "property": "Raman spectrum", "method": {"name": "harmonic modes at Γ, from force constants, Born charges and Raman tensors by perturbation theory in r²SCAN, with Placzek's formula for a powder's areas at 532 nm and 300 K, off resonance", "program": "The DFT code, with our own scripts for the modes, their symmetries and their areas", "known_error": "In our tests on 40 insulators, half of 110 measured Raman lines were met within 1.4%, and nine in ten within 7%; the line of largest area was the one that is measured strongest in 8 of 10 crystals (whose spectra we took from memory), and no efficiency was set against a measured one."}, "notes": ["Strongest means of largest area. Widths aren't calculated, and a narrow line may stand taller.", "Only a few kinds of bond are examined in naming a mode's motion, so it may also stretch others."], "caution": "Some of these results are doubtful; see the notes after them.", "structure": {"cell": {"a": 8.013, "c": 5.764}, "sites": [["Ba", "6h", 0.3615, 0.0691, 0.25], ["Ga", "2c", "1/3", "2/3", 0.25], ["N", "6h", 0.1085, 0.6914, 0.25]], "relaxed_in": "r²SCAN", "starting_structure": "a calculated one from the Materials Project"}, "values": {"lines_allowed_by_symmetry": 11, "strongest_line_cm-1": 111, "strongest_line_percent_of_area": 43, "strongest_line_efficiency_1e-9_per_cm_per_sr": 4900, "total_efficiency_1e-9_per_cm_per_sr": 11000, "lines": [{"frequency_cm-1": 72, "symmetry": "E2g", "area_percent_of_strongest": 1, "kinetic_energy_and_motion": "Ba 89%"}, {"frequency_cm-1": 84, "symmetry": "E1g", "area_percent_of_strongest": 37, "kinetic_energy_and_motion": "Ba 99%"}, {"frequency_cm-1": 96, "symmetry": "E2g", "area_percent_of_strongest": 3, "kinetic_energy_and_motion": "Ba 75%, Ga 20%"}, {"frequency_cm-1": 96, "symmetry": "Ag", "area_percent_of_strongest": 11, "kinetic_energy_and_motion": "Ba 97%"}, {"frequency_cm-1": 111, "symmetry": "Ag", "area_percent_of_strongest": 100, "kinetic_energy_and_motion": "Ba 99%"}, {"frequency_cm-1": 163, "symmetry": "E2g", "area_percent_of_strongest": 14, "kinetic_energy_and_motion": "Ga 45%, Ba 35%, N 21%; shifts GaN₃ groups"}, {"frequency_cm-1": 194, "symmetry": "E1g", "area_percent_of_strongest": 15, "kinetic_energy_and_motion": "N 99%; turns GaN₃ groups"}, {"frequency_cm-1": 263, "symmetry": "Ag", "area_percent_of_strongest": 13, "kinetic_energy_and_motion": "N 96%; turns GaN₃ groups"}, {"frequency_cm-1": 387, "symmetry": "E2g", "area_percent_of_strongest": 6, "kinetic_energy_and_motion": "N 88%; bends GaN₃ groups"}, {"frequency_cm-1": 533, "symmetry": "E2g", "area_percent_of_strongest": 3, "kinetic_energy_and_motion": "N 81%, Ga 18%; stretches Ga–N antisymmetrically"}, {"frequency_cm-1": 573, "symmetry": "Ag", "area_percent_of_strongest": 31, "kinetic_energy_and_motion": "N 100%; stretches Ga–N symmetrically"}], "optical_modes_by_where_symmetry_allows_them": {"Raman": "4Ag + 2E1g + 5E2g", "infrared": "2Au + 4E1u", "neither Raman nor infrared": "3Bg + 4Bu + 2E2u"}, "mean_electronic_permittivity": 6.81}, "ground_state": {"method": "r²SCAN", "program": "dft", "energy_above_hull_meV_per_atom": 0, "magnetic_order": "none"}, "notes_on_the_results": {"notes": ["In the vibration at 111 cm⁻¹, with the largest move of an atom taken as 0.1 Å, the first-order changes of length include −0.05 to +0.07 Å for Ba–N (2.67 to 3.02 Å long, and changing most at 3.02).", "With a least direct gap of only 0.74 eV in r²SCAN, the Raman strengths are rough, and in our test a gap of 1.2 eV gave ZnO the wrong strongest line. They grow fast as a gap narrows, so any error in the gap shows in them, and a laser of 2.33 eV that is near the real gap, or above it, gives other strengths, by resonance.", "A separate calculation of its harmonic spectrum, by frozen waves, found no imaginary mode at its own wavevectors.", "The remaining notes are on the crystal's structure and ground state.", "At its size, the gap in r²SCAN is typically 20 to 40% too narrow, by our tests, and can be under half the real one."]}, "run_times": {"this_property": ["r²SCAN DFPT Γ-point phonons, permittivity and Born charges with their ground state (14 atoms, 175 k-points, further k-points of its own for the field's response): 2.0 min on 16 vCPUs (AMD EPYC).", "r²SCAN DFPT Raman tensors and χ⁽²⁾ with their ground state (14 atoms, 36 k-points, 640-point k-mesh for the density and further k-points of its own for the field's response): 12 min on 16 vCPUs (Intel Xeon).", "Together these used 3.7 vCPU-hours."]}}